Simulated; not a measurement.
{"material": "amorphous SiO₂/largely crystalline HfO₂ with an oxide layer of 50% Ge and 50% Li, at 3.6×10¹⁴ cations/cm²", "family": "thinner and thicker dipole layers between amorphous silica and largely crystalline hafnia", "design": {"dopant": "Li", "codopant": "Ge", "share": 50, "cations": 4}, "added_cations_1e14_per_cm2": {"Ge": 1.81, "Li": 1.81}, "method": "Learned potentials made this structure. NEP89 quenched the two films, and PET-MAD relaxed them, and then, with every mass set to 25 u, melted the middle of the stack at 5000 K, held it at 3200 K for 4.5 ps, cooled it to 1400 K in 9 ps and then to 100 K, and relaxed it. r²SCAN at 500 eV (PAW, Γ point, dipole correction) then relaxed it for up to 12 steps, towards 0.12 eV/Å. Atoms tagged 0 stayed where the potentials put them, and those tagged 2 moved as one body. The undoped stacks' and crystalline oxides' values were calculated beforehand in the DFT code, with the same PAW files. A threshold shift is the vacuum step of a blank, which is the same stack with a layer of HfO₂, less this stack's. The blank's layer has as many cations as this one. What HSE06 adds to the blank is taken from a blank with eight. No cell was tested for whether bonds still join the silica to the hafnia.", "check_against_measurements": "At this dose the method failed its check. With La, Al and Y, mean shifts from the blank were 0.165 V off, where predicting no shift gives 0.166, though the three came out in the measured order. From the stack with no layer, which wasn't the check's zero, they were 0.05 V off. The measured values were interpolated or scaled from other doses, and the other elements and quantities are unchecked at this one. No measured shift was compared for Ge. No measured shift was compared for Li.", "limits": "There is no silicon channel, gate metal or fixed charge, and the layer was put at the interface by hand. The potentials have no explicit long-range electrostatics. PET-MAD's energies favour large dipoles more than r²SCAN's do, so it probably exaggerates differences between layers. The slab's free faces can set its gap. The melt's height is fixed by an assumed volume for each oxide, which the added thickness mostly repeats.", "note": "This is one small glass. Its step scatters from glass to glass by 0.6 to 1.2 V, depending on the layer, so only the mean of many is a prediction. A state's shares are as the DFT code divides it among the atoms, and another division would give other shares.", "zero_of_the_shifts": "The blank only adds HfO₂ to HfO₂, which should shift nothing, yet its vacuum step lies 0.21 ± 0.05 V from that of the stack with no layer, for an unknown cause. So the zero of these shifts is unsure by about that much, and those from the blank were mostly more negative than the measured ones.", "threshold_shift_of_all_cells_V": {"mean": -0.476, "standard_error": 0.076, "cells": 126, "mean_from_the_stack_with_no_layer": -0.257}, "r2SCAN": {"vacuum_step_hafnia_less_silica_eV": -1.393, "slab_gap_eV": 3.758, "highest_filled_state_shares": {"Si": 0.0, "O": 0.93, "Hf": 0.06, "Li": 0.01, "Ge": 0.0}, "lowest_empty_state_shares": {"Si": 0.0, "O": 0.45, "Hf": 0.44, "Li": 0.0, "Ge": 0.1}, "threshold_shift_V": 0.727, "largest_force_left_eV_per_angstrom": 0.09, "dopants": {"Ge": {"effective_coordination_number": 3.96, "oxygen_bond_angstrom": 1.762, "share_of_its_oxygens_on_Si": 0.12, "share_of_its_oxygens_on_Hf": 0.88}, "Li": {"effective_coordination_number": 3.37, "oxygen_bond_angstrom": 1.981, "share_of_its_oxygens_on_Si": 0.43, "share_of_its_oxygens_on_Hf": 0.71}}, "Si_O_Si_bridges": 44, "oxygens_on_one_Si": 8, "O_O_bonds": 0}, "structure_from_the_learned_potentials": {"cell_angstrom": [10.5, 10.5, 27.0], "elements": "Si O Si O O O O O O Si O O Si O O O Si O O O Si O O O Si O O O O O Si O Si Si Si Si Si Si O O O O O Si Si O O O Si O O Si O Si Si O O Si O Si O O O O Si O O O O O Si O O O O Hf O O O O Hf O O Hf O Hf Hf O O O O O Hf O Hf O Hf O Hf Hf Hf O Hf O Hf O Hf O Hf O O Hf O O Hf O Hf O O O O O O Hf Hf Hf Hf O O O O Hf O O O O O O O O O Hf O O Li O Ge O Ge O O O Li", "tags": "110101100111101110000000111110101111000111001001001010011001101110010001122221121222121211112112111212122211222112112211121112211222222211112212111111111", "positions_angstrom": [[9.432, 2.153, 13.03], [7.975, 1.468, 12.777], [9.562, 9.841, 6.317], [10.393, 7.853, 12.083], [8.583, 8.67, 5.709], [9.946, 2.854, 11.64], [1.936, 2.049, 11.78], [3.155, 3.699, 7.872], [9.185, 4.072, 5.612], [2.823, 5.358, 11.165], [2.775, 0.225, 10.08], [0.583, 10.206, 11.254], [8.04, 8.22, 9.432], [2.905, 9.26, 7.604], [4.484, 8.94, 9.818], [5.697, 3.592, 9.594], [2.958, 9.286, 9.285], [1.441, 1.63, 7.308], [7.373, 2.01, 5.791], [2.531, 6.176, 7.322], [7.741, 3.559, 6.243], [5.068, 5.57, 7.602], [2.299, 7.861, 5.381], [6.284, 1.317, 8.063], [2.013, 0.431, 11.522], [1.096, 2.814, 9.508], [9.623, 8.573, 9.6], [3.831, 4.082, 11.442], [5.77, 0.228, 11.612], [8.574, 0.166, 7.334], [5.741, 9.287, 10.819], [7.752, 3.458, 7.899], [3.301, 0.265, 14.404], [6.821, 2.593, 8.938], [5.422, 3.996, 11.154], [6.795, 1.505, 11.68], [7.122, 0.737, 6.806], [2.515, 6.272, 5.704], [0.587, 4.054, 7.327], [0.395, 5.757, 14.299], [5.844, 2.76, 12.106], [3.332, 5.762, 9.678], [2.121, 0.061, 5.403], [1.067, 1.28, 5.739], [6.944, 6.747, 11.741], [4.037, 5.784, 5.227], [10.129, 0.573, 5.404], [1.748, 8.339, 9.924], [3.575, 5.255, 8.156], [0.416, 9.106, 6.828], [9.407, 3.34, 14.162], [7.108, 8.424, 6.408], [10.434, 0.977, 13.452], [5.492, 5.781, 6.041], [1.964, 9.177, 6.278], [7.145, 9.431, 10.019], [4.275, 9.672, 15.04], [1.657, 3.068, 8.044], [7.347, 8.009, 7.967], [0.916, 3.116, 11.059], [7.774, 6.9, 10.346], [6.373, 9.893, 6.248], [2.839, 6.438, 12.338], [1.355, 4.654, 11.269], [0.321, 8.67, 10.735], [0.985, 2.749, 5.03], [1.237, 5.369, 5.156], [7.491, 1.912, 10.253], [6.233, 7.219, 5.775], [6.572, 4.59, 5.715], [0.334, 4.105, 5.727], [5.911, 8.018, 11.835], [7.862, 6.639, 13.061], [2.366, 8.135, 20.15], [0.603, 3.201, 21.965], [4.115, 7.021, 20.437], [5.86, 5.614, 19.951], [0.584, 1.614, 18.388], [2.883, 9.185, 17.527], [7.619, 0.394, 21.902], [7.685, 8.141, 16.498], [4.111, 3.205, 21.964], [0.609, 0.392, 21.908], [4.108, 1.77, 20.439], [4.21, 4.226, 18.474], [0.615, 7.018, 20.444], [9.143, 5.53, 17.745], [7.606, 3.204, 21.961], [3.965, 1.765, 14.407], [7.617, 4.391, 17.915], [8.955, 6.623, 16.0], [4.297, 1.142, 18.172], [9.357, 4.354, 21.538], [8.649, 8.968, 14.784], [2.535, 5.869, 14.253], [2.353, 0.358, 19.953], [9.319, 0.605, 17.826], [2.725, 5.118, 16.361], [3.836, 3.419, 15.586], [2.357, 4.353, 21.538], [10.364, 10.308, 15.007], [5.858, 2.886, 20.143], [9.585, 7.316, 13.888], [4.107, 5.645, 21.905], [0.605, 1.768, 20.436], [4.121, 8.453, 21.965], [5.816, 5.373, 17.793], [0.585, 6.75, 18.186], [5.86, 4.355, 21.532], [7.614, 8.454, 21.963], [5.865, 8.138, 20.142], [4.428, 8.229, 16.537], [0.573, 8.348, 14.99], [9.358, 5.614, 19.958], [1.331, 8.055, 16.842], [2.859, 7.405, 15.536], [9.368, 9.606, 21.534], [9.368, 8.136, 20.15], [9.3, 1.119, 15.96], [2.543, 2.621, 17.048], [0.496, 9.892, 17.171], [0.619, 8.451, 21.971], [1.85, 3.73, 14.408], [2.213, 0.669, 17.578], [2.375, 4.389, 18.097], [7.61, 1.77, 20.432], [5.868, 9.603, 21.534], [7.583, 6.914, 18.26], [5.99, 9.494, 17.186], [5.862, 0.361, 19.951], [7.606, 5.646, 21.91], [7.614, 7.021, 20.438], [4.111, 0.394, 21.907], [2.356, 2.882, 20.153], [9.363, 0.361, 19.947], [2.351, 5.61, 19.955], [8.573, 9.332, 17.71], [4.164, 4.778, 14.104], [4.37, 6.983, 18.226], [5.97, 6.938, 16.082], [0.609, 5.643, 21.915], [2.366, 9.603, 21.539], [7.386, 1.373, 18.247], [9.357, 2.888, 20.145], [5.896, 5.373, 14.762], [2.788, 10.406, 12.862], [0.234, 4.096, 15.024], [5.548, 4.125, 16.207], [5.895, 0.438, 18.129], [10.489, 4.256, 16.756], [1.969, 0.397, 15.41], [6.111, 5.361, 11.611], [3.434, 2.808, 12.85]]}, "structure_after_r2SCAN": {"cell_angstrom": [10.5, 10.5, 27.0], "elements": "Si O Si O O O O O O Si O O Si O O O Si O O O Si O O O Si O O O O O Si O Si Si Si Si Si Si O O O O O Si Si O O O Si O O Si O Si Si O O Si O Si O O O O Si O O O O O Si O O O O Hf O O O O Hf O O Hf O Hf Hf O O O O O Hf O Hf O Hf O Hf Hf Hf O Hf O Hf O Hf O Hf O O Hf O O Hf O Hf O O O O O O Hf Hf Hf Hf O O O O Hf O O O O O O O O O Hf O O Li O Ge O Ge O O O Li", "tags": "110101100111101110000000111110101111000111001001001010011001101110010001122221121222121211112112111212122211222112112211121112211222222211112212111111111", "positions_angstrom": [[9.418, 2.121, 12.958], [7.952, 1.455, 12.746], [9.562, 9.841, 6.317], [10.403, 7.816, 11.955], [8.583, 8.67, 5.709], [9.911, 2.878, 11.591], [1.904, 2.035, 11.712], [3.155, 3.699, 7.872], [9.185, 4.072, 5.612], [2.81, 5.351, 11.102], [2.77, 0.246, 9.981], [0.559, 10.202, 11.112], [8.057, 8.21, 9.411], [2.905, 9.26, 7.604], [4.511, 8.96, 9.781], [5.676, 3.579, 9.546], [2.983, 9.287, 9.257], [1.441, 1.63, 7.308], [7.373, 2.01, 5.791], [2.531, 6.176, 7.322], [7.741, 3.559, 6.243], [5.068, 5.57, 7.602], [2.299, 7.861, 5.381], [6.284, 1.317, 8.063], [1.983, 0.427, 11.406], [1.058, 2.804, 9.48], [9.643, 8.543, 9.503], [3.788, 4.044, 11.33], [5.761, 0.229, 11.574], [8.574, 0.166, 7.334], [5.76, 9.286, 10.792], [7.752, 3.458, 7.899], [3.35, 0.193, 14.212], [6.819, 2.593, 8.924], [5.388, 3.984, 11.098], [6.777, 1.508, 11.649], [7.122, 0.737, 6.806], [2.515, 6.272, 5.704], [0.587, 4.054, 7.327], [0.438, 5.665, 14.146], [5.824, 2.766, 12.061], [3.342, 5.802, 9.648], [2.121, 0.061, 5.403], [1.067, 1.28, 5.739], [6.922, 6.725, 11.681], [4.037, 5.784, 5.227], [10.129, 0.573, 5.404], [1.786, 8.326, 9.878], [3.575, 5.255, 8.156], [0.416, 9.106, 6.828], [9.416, 3.28, 14.11], [7.108, 8.424, 6.408], [10.445, 0.934, 13.281], [5.492, 5.781, 6.041], [1.964, 9.177, 6.278], [7.189, 9.423, 10.032], [4.334, 9.592, 14.815], [1.657, 3.068, 8.044], [7.347, 8.009, 7.967], [0.887, 3.123, 11.024], [7.78, 6.886, 10.311], [6.373, 9.893, 6.248], [2.859, 6.447, 12.247], [1.335, 4.664, 11.208], [0.338, 8.652, 10.632], [0.985, 2.749, 5.03], [1.237, 5.369, 5.156], [7.492, 1.921, 10.237], [6.233, 7.219, 5.775], [6.572, 4.59, 5.715], [0.334, 4.105, 5.727], [5.91, 8.007, 11.796], [7.84, 6.568, 12.993], [2.424, 8.064, 19.911], [0.661, 3.131, 21.726], [4.173, 6.951, 20.198], [5.919, 5.544, 19.712], [0.64, 1.555, 18.157], [2.952, 9.119, 17.316], [7.677, 0.324, 21.663], [7.735, 8.069, 16.279], [4.169, 3.135, 21.725], [0.668, 0.322, 21.669], [4.167, 1.7, 20.2], [4.28, 4.142, 18.225], [0.673, 6.948, 20.205], [9.206, 5.454, 17.537], [7.665, 3.134, 21.722], [4.02, 1.685, 14.222], [7.683, 4.318, 17.719], [9.001, 6.538, 15.793], [4.367, 1.074, 17.918], [9.416, 4.283, 21.299], [8.699, 8.899, 14.58], [2.569, 5.79, 14.124], [2.412, 0.287, 19.714], [9.378, 0.534, 17.6], [2.789, 5.031, 16.165], [3.933, 3.344, 15.403], [2.415, 4.283, 21.3], [10.41, 10.223, 14.803], [5.917, 2.815, 19.904], [9.617, 7.219, 13.742], [4.166, 5.574, 21.666], [0.663, 1.697, 20.197], [4.179, 8.383, 21.726], [5.89, 5.302, 17.556], [0.63, 6.704, 17.978], [5.918, 4.284, 21.294], [7.673, 8.383, 21.724], [5.924, 8.067, 19.903], [4.488, 8.16, 16.319], [0.613, 8.258, 14.807], [9.416, 5.543, 19.719], [1.391, 8.001, 16.647], [2.912, 7.335, 15.368], [9.426, 9.536, 21.295], [9.427, 8.065, 19.911], [9.35, 1.038, 15.738], [2.608, 2.534, 16.829], [0.549, 9.825, 16.973], [0.678, 8.38, 21.732], [1.893, 3.63, 14.226], [2.27, 0.599, 17.359], [2.433, 4.29, 17.89], [7.668, 1.699, 20.193], [5.926, 9.533, 21.295], [7.636, 6.845, 18.031], [6.055, 9.424, 16.959], [5.92, 0.291, 19.712], [7.664, 5.576, 21.672], [7.673, 6.95, 20.199], [4.17, 0.324, 21.668], [2.414, 2.811, 19.914], [9.422, 0.29, 19.708], [2.409, 5.539, 19.716], [8.632, 9.261, 17.478], [4.19, 4.694, 13.92], [4.431, 6.906, 18.001], [6.023, 6.873, 15.846], [0.667, 5.572, 21.676], [2.424, 9.533, 21.3], [7.446, 1.304, 18.008], [9.415, 2.818, 19.906], [5.957, 5.317, 14.519], [2.794, 10.341, 12.691], [0.303, 4.013, 14.878], [5.651, 4.072, 15.965], [5.96, 0.37, 17.893], [10.6, 4.2, 16.615], [2.019, 0.305, 15.209], [6.053, 5.366, 11.527], [3.418, 2.758, 12.716]]}, "run_times": ["melt and quench of 2 cells with the learned potential PET-MAD, 64 runs (153 atoms): 1,897 to 5,195 s each on 4 vCPUs (AMD EPYC, Intel Xeon).", "r²SCAN relaxation, 127 runs (153 atoms): 91 to 842 s each on 16 vCPUs (AMD EPYC, Intel Xeon).", "HSE06 single point, 4 runs (153 atoms): 380 to 517 s each on 16 vCPUs (AMD EPYC)."]}